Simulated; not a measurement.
{"material": "amorphous SiO₂/largely crystalline HfO₂ with an oxide layer of 50% Mg and 50% Po, at 10.9×10¹⁴ cations/cm²", "family": "thinner and thicker dipole layers between amorphous silica and largely crystalline hafnia", "design": {"dopant": "Mg", "codopant": "Po", "share": 50, "cations": 12}, "added_cations_1e14_per_cm2": {"Mg": 5.44, "Po": 5.44}, "method": "Learned potentials made this structure. NEP89 quenched the two films, and PET-MAD relaxed them, and then, with every mass set to 25 u, melted the middle of the stack at 5000 K, held it at 3200 K for 4.5 ps, cooled it to 1400 K in 9 ps and then to 100 K, and relaxed it. r²SCAN at 500 eV (PAW, Γ point, dipole correction) then relaxed it for up to 12 steps, towards 0.12 eV/Å. Atoms tagged 0 stayed where the potentials put them, and those tagged 2 moved as one body. The undoped stacks' and crystalline oxides' values were calculated beforehand in the DFT code, with the same PAW files. A threshold shift is the vacuum step of a blank, which is the same stack with a layer of HfO₂, less this stack's. The blank's layer has as many cations as this one. What HSE06 adds to the blank is taken from a blank with eight. No cell was tested for whether bonds still join the silica to the hafnia.", "check_against_measurements": "At this dose the method failed its check. With La, Al and Y, mean shifts from the blank were 0.37 V off, where predicting no shift gives 0.29, though the three came out in the measured order. From the stack with no layer, which wasn't the check's zero, they were 0.20 V off. The measured values were interpolated or scaled from other doses, and the other elements and quantities are unchecked at this one. Measured with Mg alone, in other stacks: −0.2 V (Ritzenthaler et al., ICICDT 2015) and −0.5 V (Sato et al., VLSI Symposium 2008), both at unknown doses. No measured shift was compared for Po.", "limits": "There is no silicon channel, gate metal or fixed charge, and the layer was put at the interface by hand. The potentials have no explicit long-range electrostatics. PET-MAD's energies favour large dipoles more than r²SCAN's do, so it probably exaggerates differences between layers. The slab's free faces can set its gap. The melt's height is fixed by an assumed volume for each oxide, which the added thickness mostly repeats.", "note": "This is one small glass. Its step scatters from glass to glass by 0.6 to 1.2 V, depending on the layer, so only the mean of many is a prediction. A state's shares are as the DFT code divides it among the atoms, and another division would give other shares.", "zero_of_the_shifts": "The blank only adds HfO₂ to HfO₂, which should shift nothing, yet its vacuum step lies 0.41 ± 0.05 V from that of the stack with no layer, for an unknown cause. So the zero of these shifts is unsure by about that much, and those from the blank were mostly more negative than the measured ones.", "threshold_shift_of_all_cells_V": {"mean": -0.661, "standard_error": 0.072, "cells": 127, "mean_from_the_stack_with_no_layer": -0.252}, "r2SCAN": {"vacuum_step_hafnia_less_silica_eV": -0.92, "slab_gap_eV": 2.167, "highest_filled_state_shares": {"Si": 0.0, "O": 0.95, "Hf": 0.05, "Mg": 0.0, "Po": 0.0}, "lowest_empty_state_shares": {"Si": 0.01, "O": 0.47, "Hf": 0.02, "Mg": 0.01, "Po": 0.48}, "threshold_shift_V": -1.195, "largest_force_left_eV_per_angstrom": 0.11, "dopants": {"Mg": {"effective_coordination_number": 4.16, "oxygen_bond_angstrom": 1.993, "share_of_its_oxygens_on_Si": 0.45, "share_of_its_oxygens_on_Hf": 0.55}, "Po": {"effective_coordination_number": 3.67, "oxygen_bond_angstrom": 2.084, "share_of_its_oxygens_on_Si": 0.47, "share_of_its_oxygens_on_Hf": 0.37}}, "Si_O_Si_bridges": 39, "oxygens_on_one_Si": 18, "O_O_bonds": 0}, "structure_from_the_learned_potentials": {"cell_angstrom": [10.5, 10.5, 30.0], "elements": "Si O Si O Si O Si Si O O O Si O Si O O O Si O O O O Si O Si O O O O Si O O O O O O Si Si Si Si Si O O O O O Si O O O O O O O O O Si O O O Si Si O O O Si O Si O O Si Si O O Hf Hf O O Hf O Hf O O O O Hf Hf O Hf O Hf O O Hf O O O O O Hf O Hf O O O O Hf O O O O Hf O O Hf O O Hf Hf O O Hf O Hf Hf O Hf O O O Hf O O O Hf O O O O O O Hf Hf O O Mg O Mg O Po Mg O O Mg Po O O Mg O O O Po O O Mg O O O Po O Po Po O O", "tags": "010100001111110111111101100110010010111010000111100000100001010011010010121221122121122112221112211121211111221211112211122212121221221222121222111111111111111111111111111111", "positions_angstrom": [[3.743, 9.258, 7.273], [3.845, 3.41, 10.86], [0.996, 9.025, 6.431], [6.284, 2.552, 10.796], [5.669, 6.847, 7.439], [3.729, 0.395, 7.486], [1.188, 6.043, 6.112], [9.689, 3.949, 5.88], [3.762, 8.738, 11.603], [1.435, 7.543, 10.24], [5.791, 4.699, 17.283], [8.629, 0.259, 8.943], [7.897, 7.81, 10.864], [9.811, 4.347, 11.402], [6.398, 7.084, 8.864], [1.724, 6.883, 18.725], [3.544, 3.801, 13.431], [4.104, 4.436, 12.079], [10.088, 2.945, 12.191], [8.333, 9.059, 8.552], [3.535, 5.905, 11.668], [5.216, 0.95, 14.505], [3.985, 4.706, 6.233], [2.138, 5.926, 14.64], [3.743, 0.2, 14.446], [5.349, 4.508, 5.308], [6.988, 3.467, 7.141], [8.992, 0.238, 10.452], [3.084, 0.369, 12.903], [10.188, 5.199, 8.546], [9.614, 4.097, 7.508], [7.608, 2.825, 13.135], [8.946, 6.193, 8.831], [3.477, 3.138, 6.472], [9.798, 2.172, 14.719], [4.702, 2.614, 8.553], [6.966, 3.59, 11.829], [9.539, 0.954, 15.816], [4.804, 2.301, 10.148], [4.295, 1.884, 7.169], [9.135, 2.103, 13.216], [2.595, 9.152, 6.124], [4.532, 5.652, 7.484], [8.241, 4.316, 5.175], [0.747, 9.041, 8.042], [4.319, 0.794, 10.579], [9.734, 6.84, 13.166], [5.626, 7.058, 14.678], [10.386, 5.511, 12.442], [8.18, 1.117, 6.137], [0.695, 7.567, 5.765], [9.844, 1.242, 8.146], [0.072, 10.287, 5.943], [0.232, 5.026, 5.294], [1.945, 10.118, 10.42], [2.716, 5.594, 5.708], [6.854, 4.629, 5.99], [5.634, 1.477, 6.356], [7.288, 1.22, 8.548], [10.336, 10.055, 15.395], [9.772, 1.103, 6.495], [4.753, 8.027, 15.676], [5.046, 8.304, 6.936], [3.22, 8.6, 8.666], [8.193, 4.443, 11.19], [7.961, 7.561, 9.246], [6.85, 6.189, 6.5], [1.766, 8.878, 9.326], [0.929, 5.877, 7.723], [10.278, 2.436, 5.696], [3.281, 10.333, 11.379], [7.044, 1.832, 7.052], [10.328, 7.064, 14.728], [3.037, 3.085, 22.812], [5.45, 1.396, 19.466], [1.788, 6.577, 24.398], [5.891, 4.832, 24.822], [1.466, 10.121, 18.834], [2.782, 10.097, 20.594], [0.642, 4.828, 24.825], [1.789, 3.08, 24.398], [4.156, 1.394, 21.101], [8.286, 3.079, 22.813], [6.589, 3.137, 19.272], [10.366, 1.304, 17.18], [9.7, 8.327, 23.294], [7.038, 3.08, 24.399], [4.183, 4.838, 21.184], [2.688, 3.1, 20.734], [0.644, 8.328, 24.819], [4.451, 8.332, 23.294], [5.565, 10.081, 23.009], [5.498, 1.624, 17.295], [5.448, 4.872, 19.571], [1.36, 2.983, 19.112], [0.644, 1.33, 24.821], [8.285, 6.583, 22.812], [9.441, 9.992, 19.188], [6.711, 10.191, 18.949], [5.454, 8.354, 19.312], [3.084, 4.833, 24.771], [8.152, 6.542, 20.682], [0.314, 6.576, 23.009], [6.89, 1.282, 20.919], [4.204, 8.358, 21.077], [1.639, 8.356, 20.829], [8.049, 10.069, 20.648], [9.432, 8.311, 21.137], [0.316, 3.08, 23.008], [3.035, 10.079, 22.811], [10.229, 8.154, 12.412], [9.701, 4.828, 23.295], [1.716, 4.931, 20.738], [6.895, 4.886, 21.004], [0.093, 1.354, 19.361], [3.449, 3.495, 16.107], [8.335, 1.333, 24.77], [1.787, 10.078, 24.396], [0.196, 8.295, 19.39], [1.612, 1.267, 20.861], [5.651, 8.674, 16.897], [9.701, 1.33, 23.295], [5.893, 1.33, 24.824], [7.037, 6.581, 24.397], [8.04, 3.092, 20.744], [3.086, 8.33, 24.769], [2.817, 6.624, 20.61], [3.085, 1.332, 24.764], [6.904, 8.328, 20.727], [8.332, 4.831, 24.767], [4.451, 4.831, 23.295], [9.383, 4.794, 21.222], [8.336, 8.33, 24.771], [8.285, 10.081, 22.813], [1.658, 6.695, 16.682], [5.565, 3.08, 23.01], [3.036, 6.58, 22.812], [5.894, 8.333, 24.821], [7.955, 0.481, 15.826], [0.312, 10.079, 23.009], [9.421, 1.298, 21.119], [4.453, 1.33, 23.293], [7.039, 10.08, 24.4], [5.564, 6.582, 23.007], [4.234, 10.098, 19.184], [1.365, 10.405, 16.789], [5.755, 4.613, 12.28], [0.106, 4.668, 19.639], [9.33, 3.054, 19.21], [7.924, 4.848, 17.504], [8.836, 9.488, 11.841], [8.269, 6.37, 16.275], [4.127, 9.108, 14.602], [7.018, 0.392, 13.943], [9.061, 8.271, 15.845], [7.732, 3.377, 16.107], [0.078, 4.525, 9.992], [6.476, 10.448, 17.0], [9.612, 6.504, 19.25], [8.154, 6.51, 13.386], [4.007, 3.224, 19.152], [5.618, 3.065, 15.862], [2.695, 0.609, 15.571], [7.183, 9.108, 13.197], [2.591, 3.55, 17.804], [1.309, 4.747, 16.852], [8.764, 0.578, 13.042], [3.453, 7.398, 16.432], [2.215, 7.419, 12.129], [6.815, 6.461, 19.013], [1.944, 3.958, 14.793], [6.421, 7.354, 12.686], [0.178, 8.135, 17.13], [4.3, 6.594, 19.216]]}, "structure_after_r2SCAN": {"cell_angstrom": [10.5, 10.5, 30.0], "elements": "Si O Si O Si O Si Si O O O Si O Si O O O Si O O O O Si O Si O O O O Si O O O O O O Si Si Si Si Si O O O O O Si O O O O O O O O O Si O O O Si Si O O O Si O Si O O Si Si O O Hf Hf O O Hf O Hf O O O O Hf Hf O Hf O Hf O O Hf O O O O O Hf O Hf O O O O Hf O O O O Hf O O Hf O O Hf Hf O O Hf O Hf Hf O Hf O O O Hf O O O Hf O O O O O O Hf Hf O O Mg O Mg O Po Mg O O Mg Po O O Mg O O O Po O O Mg O O O Po O Po Po O O", "tags": "010100001111110111111101100110010010111010000111100000100001010011010010121221122121122112221112211121211111221211112211122212121221221222121222111111111111111111111111111111", "positions_angstrom": [[3.743, 9.258, 7.273], [3.791, 3.582, 10.738], [0.996, 9.025, 6.431], [6.213, 2.643, 10.742], [5.669, 6.847, 7.439], [3.729, 0.395, 7.486], [1.188, 6.043, 6.112], [9.689, 3.949, 5.88], [3.764, 8.912, 11.582], [1.424, 7.621, 10.315], [5.37, 4.871, 16.988], [8.633, 0.257, 8.921], [7.888, 7.852, 10.817], [9.731, 4.372, 11.328], [6.398, 7.084, 8.864], [1.298, 6.928, 18.422], [3.465, 3.947, 13.285], [4.048, 4.604, 11.957], [9.976, 2.945, 12.066], [8.33, 9.068, 8.501], [3.509, 6.098, 11.613], [5.004, 0.827, 14.382], [3.985, 4.706, 6.233], [1.923, 6.11, 14.225], [3.456, 0.267, 14.313], [5.349, 4.508, 5.308], [6.988, 3.467, 7.141], [9.026, 0.222, 10.419], [2.816, 0.529, 12.786], [10.188, 5.199, 8.546], [9.614, 4.097, 7.508], [7.484, 2.927, 13.011], [8.946, 6.193, 8.831], [3.477, 3.138, 6.472], [9.588, 2.306, 14.586], [4.702, 2.614, 8.553], [6.888, 3.717, 11.722], [9.292, 1.068, 15.64], [4.729, 2.4, 10.135], [4.295, 1.884, 7.169], [8.971, 2.165, 13.086], [2.595, 9.152, 6.124], [4.532, 5.652, 7.484], [8.241, 4.316, 5.175], [0.747, 9.041, 8.042], [4.252, 0.921, 10.594], [9.601, 6.819, 13.136], [5.214, 7.157, 14.348], [10.246, 5.494, 12.417], [8.18, 1.117, 6.137], [0.695, 7.567, 5.765], [9.844, 1.242, 8.146], [0.072, 10.287, 5.943], [0.232, 5.026, 5.294], [1.903, 10.191, 10.322], [2.716, 5.594, 5.708], [6.854, 4.629, 5.99], [5.634, 1.477, 6.356], [7.288, 1.22, 8.548], [10.12, 10.199, 15.21], [9.772, 1.103, 6.495], [4.356, 8.071, 15.421], [5.046, 8.304, 6.936], [3.22, 8.6, 8.666], [8.129, 4.518, 11.061], [7.97, 7.577, 9.208], [6.85, 6.189, 6.5], [1.758, 8.88, 9.322], [0.929, 5.877, 7.723], [10.278, 2.436, 5.696], [3.184, 10.446, 11.316], [7.044, 1.832, 7.052], [10.066, 7.001, 14.746], [2.556, 3.236, 22.51], [5.01, 1.553, 19.17], [1.307, 6.728, 24.096], [5.41, 4.983, 24.52], [1.047, 10.233, 18.606], [2.339, 10.245, 20.32], [0.161, 4.979, 24.522], [1.308, 3.231, 24.096], [3.69, 1.542, 20.782], [7.805, 3.23, 22.51], [6.159, 3.296, 18.968], [10.096, 1.46, 16.984], [9.219, 8.478, 22.992], [6.557, 3.231, 24.096], [3.715, 4.972, 20.866], [2.245, 3.253, 20.444], [0.163, 8.479, 24.516], [3.97, 8.483, 22.992], [5.084, 10.232, 22.706], [5.15, 1.798, 17.018], [4.997, 4.996, 19.275], [0.909, 3.174, 18.826], [0.162, 1.481, 24.519], [7.804, 6.734, 22.509], [9.0, 10.138, 18.884], [6.261, 10.347, 18.635], [4.966, 8.552, 19.01], [2.604, 4.984, 24.468], [7.701, 6.674, 20.401], [-0.167, 6.727, 22.706], [6.42, 1.421, 20.616], [3.742, 8.545, 20.762], [1.193, 8.466, 20.536], [7.588, 10.213, 20.342], [8.959, 8.46, 20.824], [-0.165, 3.231, 22.706], [2.554, 10.23, 22.508], [10.15, 8.167, 12.49], [9.22, 4.979, 22.993], [1.257, 5.083, 20.486], [6.414, 5.039, 20.724], [-0.348, 1.518, 19.12], [3.103, 3.697, 15.854], [7.854, 1.484, 24.468], [1.306, 10.229, 24.093], [-0.255, 8.444, 19.134], [1.151, 1.43, 20.575], [5.242, 8.809, 16.582], [9.22, 1.481, 22.992], [5.412, 1.481, 24.521], [6.556, 6.732, 24.095], [7.577, 3.238, 20.451], [2.604, 8.481, 24.466], [2.381, 6.746, 20.331], [2.604, 1.483, 24.461], [6.445, 8.448, 20.366], [7.851, 4.982, 24.464], [3.97, 4.982, 22.993], [8.907, 4.945, 20.912], [7.855, 8.482, 24.468], [7.804, 10.232, 22.51], [1.251, 6.811, 16.415], [5.084, 3.231, 22.707], [2.555, 6.731, 22.509], [5.413, 8.484, 24.519], [7.709, 0.581, 15.653], [-0.169, 10.23, 22.706], [8.939, 1.442, 20.816], [3.972, 1.481, 22.99], [6.558, 10.231, 24.097], [5.083, 6.733, 22.705], [3.772, 10.264, 18.856], [1.109, 10.571, 16.624], [5.701, 4.767, 12.152], [-0.338, 4.814, 19.384], [8.882, 3.21, 18.924], [7.501, 5.133, 17.234], [8.803, 9.495, 11.809], [7.667, 6.798, 16.128], [3.572, 9.118, 14.394], [6.808, 0.453, 13.764], [8.783, 8.442, 15.577], [7.332, 3.68, 15.759], [0.09, 4.53, 9.977], [6.058, 10.602, 16.676], [9.172, 6.64, 18.953], [7.995, 6.547, 13.29], [3.562, 3.367, 18.83], [5.288, 3.254, 15.636], [2.466, 0.783, 15.446], [7.076, 9.129, 13.135], [2.132, 3.675, 17.489], [0.902, 4.86, 16.401], [8.58, 0.646, 12.931], [3.108, 7.388, 16.213], [2.244, 7.582, 12.195], [6.448, 6.49, 18.672], [1.721, 4.137, 14.456], [6.32, 7.424, 12.516], [-0.212, 8.278, 16.934], [3.906, 6.758, 18.946]]}, "run_times": ["melt and quench of 2 cells with the learned potential PET-MAD, 64 runs (174 atoms): 2,159 to 5,844 s each on 4 vCPUs (AMD EPYC, Intel Xeon).", "r²SCAN relaxation, 128 runs (174 atoms): 508 to 2,954 s each on 16 vCPUs (AMD EPYC, Intel Xeon).", "HSE06 single point, 4 runs (174 atoms): 959 to 1,443 s each on 16 vCPUs (AMD EPYC)."]}